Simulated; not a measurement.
{"formula": "NaNO2", "space_group": "Imm2", "property": "dielectric response", "method": {"name": "r²SCAN perturbation theory, at 0 K", "program": "dft", "known_error": "In our tests against measurements, in r²SCAN, electronic permittivities of main-group and closed-shell compounds were typically 4% too high (65 crystals), and static ones under 20 were 4% off (85, mostly measured at room temperature)."}, "notes": ["The indices and the reflectance, at normal incidence, hold well below the gap and above the vibrations, and the polarisability is by Clausius and Mossotti's relation. A single permittivity is a mean over directions, and the single index and the reflectance follow from the mean electronic permittivity. The principal indices are listed lowest first, and the birefringence is their spread.", "Tensors have x along a and y in the plane of a and b, and a Born tensor is that of the atom at its site's listed position, with a row for each direction of the field.", "The listed frequencies are harmonic, at Γ and transverse, with each degenerate set given once. Stability away from Γ wasn't calculated.", "The static permittivity is for a cell that keeps its shape, so it leaves out any part from a piezoelectric strain.", "The remaining notes are on the crystal's structure and ground state.", "The gap in r²SCAN is typically 20 to 30% too narrow, by our tests."], "values": {"static_permittivity": 4.54, "electronic_permittivity": 2.19, "ionic_permittivity": 2.35, "refractive_index": 1.48, "principal_refractive_indices": [1.348, 1.439, 1.636], "birefringence": 0.289, "reflectance_below_the_gap": 0.037, "electronic_polarisability_Å3_per_formula_unit": 3.51, "static_permittivity_tensor": [[3.94, 0, 0], [0, 6.04, 0], [0, 0, 3.64]], "electronic_permittivity_tensor": [[1.82, 0, 0], [0, 2.68, 0], [0, 0, 2.07]], "born_charges_e": [{"site": "Na", "mean": 1.1, "tensor": [[1.03, 0, 0], [0, 1.21, 0], [0, 0, 1.06]]}, {"site": "N", "mean": 0.9, "tensor": [[-0.11, 0, 0], [0, 2.62, 0], [0, 0, 0.2]]}, {"site": "O", "mean": -1.0, "tensor": [[-0.46, 0, 0], [0, -1.91, -0.89], [0, 0, -0.63]]}], "infrared_active_frequencies_cm-1": [167, 168, 212, 215, 251, 842, 1247, 1367], "permittivity_that_each_adds": [0.61, 0.34, 0.58, 0.52, 0.1, 0.0, 0.2, 0.0], "other_optical_frequencies_cm-1": [139], "highest_polar_longitudinal_frequency_cm-1": 1385}, "measured": ["The measured highest Raman-active phonon that isn't an LO mode is 1327 cm⁻¹, at room temperature, by Raman scattering (Chen et al., arXiv:2511.01389, 2025).", "The measured refractive index is 1.345, for light polarised along a, at room temperature, by minimum deviation, on a single crystal (Hirotsu et al., Journal of the Physical Society of Japan, 1968). In this crystal's measurements, a, b and c should be those of about 3.50, 5.38 and 5.52 Å. They haven't been renamed to suit the calculated cell, which may name its axes otherwise, as may the papers.", "The measured refractive index is 1.655, for light polarised along b, at room temperature, by minimum deviation, on a single crystal (Hirotsu et al., Journal of the Physical Society of Japan, 1968). In this crystal's measurements, a, b and c should be those of about 3.50, 5.38 and 5.52 Å. They haven't been renamed to suit the calculated cell, which may name its axes otherwise, as may the papers.", "The measured refractive index is 1.413, for light polarised along c, at room temperature, by minimum deviation, on a single crystal (Hirotsu et al., Journal of the Physical Society of Japan, 1968). In this crystal's measurements, a, b and c should be those of about 3.50, 5.38 and 5.52 Å. They haven't been renamed to suit the calculated cell, which may name its axes otherwise, as may the papers.", "A measured frequency includes anharmonicity, which a harmonic one leaves out, and a mode that the measurement doesn't see can lie higher.", "An index that is measured with visible or near-infrared light lies above its long-wavelength limit, and the more so the nearer the light is to the gap.", "Measured: highest zone-centre phonon 1320 cm⁻¹ (ferroelectric, 298 K, nu1 internal mode, A1; only TO frequencies listed).", "Measured: highest zone-centre phonon 1327 cm⁻¹ (powder, Raman).", "Measured: refractive index 1.3455 (single crystal, along a, minimum deviation).", "Measured: refractive index 1.6555 (single crystal, at 588.9 nm, greatest principal value).", "Measured: refractive index 1.354 (orthorhombic, at 589 nm, least principal value).", "Measured: static permittivity 8 (298 K, at 1 kHz).", "Measured: static permittivity 8."], "structure": {"cell": {"a": 3.489, "b": 5.388, "c": 5.515}, "sites": [["Na", "2a", 0, 0, 0], ["N", "2a", 0, 0, 0.464], ["O", "4d", 0, 0.196, 0.5876]], "relaxed_in": "r²SCAN", "starting_structure": "a measured one from the Crystallography Open Database"}, "ground_state": {"method": "r²SCAN", "program": "dft", "energy_above_hull_meV_per_atom": 29, "magnetic_order": "none"}, "notes_on_the_results": {"notes": ["Of the 2.35 that the ions add to the mean permittivity, 0.61 comes from the vibration at 167 cm⁻¹ (kinetic energy 61% Na and 30% N), 0.58 from that at 212 cm⁻¹ (52% O and 47% Na) and 0.52 from that at 215 cm⁻¹ (67% Na and 24% O). The polar vibrations' mean frequency, weighted by what each adds and taken over inverse squares, is 199 cm⁻¹.", "The lowest optical vibration's kinetic energy is 100% O, and the highest one's 53% N and 47% O."]}, "run_times": {"this_property": ["r²SCAN DFPT Γ-point phonons, permittivity and Born charges with their ground state (4 atoms, 180 k-points, further k-points of its own for the field's response): 15 s on 4 vCPUs (AMD EPYC)."]}}